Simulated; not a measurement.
{"material": "amorphous La₃₂Lu₃₀Al₂₀Hf₁₈ oxide", "family": "amorphous high-κ oxides", "design": {"base": "La", "second": "Hf", "second_percent": 18, "third": "Al", "third_percent": 20, "fourth": "Lu", "fourth_percent": 30, "nitrogen": 0}, "nominal_atomic_percent": {"Al": 7.72, "Hf": 6.95, "La": 12.36, "Lu": 11.58, "O": 61.39}, "method": "The learned potential PET-MAD-S 1.6 cooled 6 melts of about 101 atoms (starting temperature 4100 to 4400 K) at 91 to 280 K/ps, with its pressure corrected to DFT's, to 45% of their starting temperature, and then to 300 K in a few ps. r²SCAN+rVV10 then relaxed each glass's atoms and volume at 0 K. Springs kept the hot anions from pairing. So fast a quench leaves more disorder than a real glass has, and the composition may really crystallise or unmix. VASP then calculated the cells in r²SCAN+rVV10 at one k-point, without spin. A cell counts as relaxed if no force is over 0.15 eV/Å. A learned potential proposes how the ions follow a strain or a field, and directions in which it slides are pinned. That can leave one cell's modulus a fifth too high. The moduli are Voigt's averages, an upper bound. Neighbours are counted within 1.32 times the cation's usual distance to its three nearest anions, and their means are over the cations. The mean bond length averages each kind of bond's median. The formation energy is from the elements' crystals and molecules, whose runs had their own cutoff and k-meshes, with no correction. The electrons' responses are plain r²SCAN's. The spectrum is of independent electrons on a finer mesh, with the empty bands raised by HSE06's shift. Tauc's line is fitted where α is 30,000 to 200,000 per cm, and no gap is given where it ends well below the cells' lowest transitions. The index is at 633 nm, from ε∞ in a finite field, with that spectrum's dispersion.", "check_against_measurements": {"summary": "Against measurements on dense films and bulk glasses of oxides and oxynitrides, this method's mean error, and its root-mean-square error in a change, were: density 1% low and 5% (45 cases); Young's modulus 18% low and 21% (29 cases); index 1% high and 3% (34 cases); dielectric constant κ 3% low and 37% (76 cases); Tauc gap 13% low and 23% (31 cases, and 1 with no value). Over amorphous materials of all sorts, they were 1% high and 2% for 50 bond lengths, and 1% high and 13% for 53 coordination numbers. No formation energy or thermal conductivity was compared.", "properties": {"density": {"bar": "met", "least_change_taken_as_resolved": "12%"}, "Young's modulus": {"bar": "missed, with an error in a change of 21% (23% among films), against a bar of 11% and 64% for predicting no change", "least_change_taken_as_resolved": "26%"}, "refractive index": {"bar": "missed, with an error in a change of 4.1% among films, against a bar of 3.5% and 19% for predicting no change", "least_change_taken_as_resolved": "7%"}, "dielectric constant κ": {"bar": "missed, with an error in a change of 37% (45% among films), against a bar of 15% and 90% for predicting no change", "least_change_taken_as_resolved": "57%"}, "Tauc gap": {"bar": "missed, with an error in a change of 23%, against a bar of 9% and 39% for predicting no change", "least_change_taken_as_resolved": "26%"}, "mean bond length": {"bar": "missed, with an error in a change of 2.7% among films, against a bar of 2% and 22% for predicting no change", "least_change_taken_as_resolved": "4%"}, "mean coordination number": {"bar": "missed, with an error in a change of 13% (15% among films), against a bar of 10% and 69% for predicting no change", "least_change_taken_as_resolved": "17%"}}}, "known_limit": "In the comparison with measurements, five of nine films with much La or Zr had a calculated κ of 1.6 to 1.8 times the measured one, though two of LaLuO₃ had a third too little. So a rise in κ that comes from adding either may not be real.", "density_g_per_cm3": {"mean": 7.277, "standard_error": 0.061, "cells": 6}, "youngs_modulus_gpa": {"mean": 116.045, "standard_error": 3.907, "cells": 5}, "refractive_index": {"mean": 1.982, "standard_error": 0.012, "cells": 4}, "static_dielectric_constant": {"mean": 17.867, "standard_error": 0.682, "cells": 4}, "tauc_gap_ev": {"mean": 5.419, "standard_error": 0.068, "cells": 4}, "mean_coordination": {"mean": 6.013, "standard_error": 0.065, "cells": 6}, "mean_bond_length_angstrom": {"mean": 2.25, "standard_error": 0.005, "cells": 6}, "formation_energy_ev_per_atom": {"mean": -3.643, "standard_error": 0.008, "cells": 6}, "reuss_lower_bound_on_youngs_modulus_gpa": 107.569, "neighbours": {"Al": {"O": {"number": 4.319, "median_distance_angstrom": 1.786}}, "Hf": {"O": {"number": 5.857, "median_distance_angstrom": 2.083}}, "La": {"O": {"number": 7.2, "median_distance_angstrom": 2.514}}, "Lu": {"O": {"number": 5.971, "median_distance_angstrom": 2.233}}, "O": {"Al": {"number": 0.546, "median_distance_angstrom": 1.786}, "Hf": {"number": 0.661, "median_distance_angstrom": 2.083}, "La": {"number": 1.452, "median_distance_angstrom": 2.514}, "Lu": {"number": 1.124, "median_distance_angstrom": 2.233}}}, "spectrum": {"note": "Near and below the gap it includes the defect states that so fast a quench leaves.", "photon_energy_ev": [4.4, 4.9, 5.4, 5.9, 6.4, 6.9, 7.4, 7.9, 8.4], "epsilon_2": [0.0, 0.0, 0.055, 0.292, 1.024, 2.38, 3.442, 3.892, 4.235]}, "notes_on_the_results": {"remarks": ["1 of the 6 melts showed Bragg peaks at first, and ended amorphous only when cooled again, faster.", "Cell 3 gave no elastic constants. They came out unstable, which this method's noise can cause.", "HSE06's highest filled and lowest empty levels at Γ, which may be a defect's, lie 5.11, 5.12, 4.96, 5.08 eV apart in the cells. It puts the six levels on each side of the gap 1.20 eV further apart, on average, than r²SCAN does.", "Tauc's line is fitted to the cells' mean r²SCAN spectrum of independent electrons, raised by that much, where α is 30,000 to 200,000 cm⁻¹. α first reaches 10,000 cm⁻¹ at 5.50 eV and 100,000 cm⁻¹ at 6.30 eV.", "The cells' own indices are 1.970, 1.990, 1.956, 2.013, and those cells' mean density is 7.249 g/cm³."]}, "run_times": ["melt and quench on the learned potential PET-MAD-S 1.6 (with VASP's single points, to correct its pressure), 6 runs (101 atoms): 7,446 to 23,428 s each on 4 vCPUs (AMD EPYC, Intel Xeon).", "r²SCAN+rVV10 relaxation in VASP, 6 runs (101 atoms): 1,736 to 9,022 s each on 16 vCPUs (AMD EPYC).", "r²SCAN response to a field in VASP, 4 runs (101 atoms): 2,536 to 5,132 s each on 16 vCPUs (AMD EPYC, Intel Xeon).", "r²SCAN+rVV10 force constants in VASP, 4 runs (101 atoms): 2,004 to 2,805 s each on 16 vCPUs (AMD EPYC).", "r²SCAN+rVV10 elastic constants in VASP, 5 runs (101 atoms): 2,019 to 3,668 s each on 16 vCPUs (AMD EPYC, Intel Xeon).", "HSE06 levels in VASP, 4 runs (101 atoms): 591 to 2,032 s each on 16 vCPUs (AMD EPYC, Intel Xeon).", "r²SCAN optical spectrum in VASP, 4 runs (101 atoms): 1,478 to 2,630 s each on 16 vCPUs (AMD EPYC, Intel Xeon).", "r²SCAN+rVV10 elastic constants in VASP, with no result: 3,079 s on 16 vCPUs (AMD EPYC)."]}